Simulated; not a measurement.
{"formula": "Be2Ge2AsP3", "space_group": "C2", "property": "point defect", "of": {"defect": "Be on Ge's site"}, "method": {"name": "HSE06 supercell at one k-point, with the atoms held where r²SCAN left them after a search in PBEsol, and corrected for its size", "program": "VASP 6.6.1, with our DFT code for the band gap and the permittivities, and pydefect 0.10.1 for the correction", "known_error": "This sort of defect wasn't checked systematically, but donors' levels deeper than 0.1 eV were 0.3 eV from measured ones on average, and anion vacancies' 0.5 eV."}, "notes": ["Charges from 0 to −2 were calculated, in a supercell of 48 atoms whose images lie 9.8 Å apart. There, at one mean-value k-point, away from Γ, VASP relaxed eight defect structures with PBEsol, and then, with r²SCAN, the best at each charge that the defect held. A relaxation stops, often at its first step in the second functional, once it is predicted to gain under 4 meV more in the first or 8 meV in the second, and that gain is counted. One that runs out of steps may have up to 50 meV left. The size correction (after Kumagai and Oba) uses a static permittivity of 11.0 to 11.3 by axis.", "Only the nearest neighbours are listed, so longer bonds may be left out."], "caution": "Some of these results are doubtful; see the notes after them.", "values": {"host_band_gap_eV": 1.48, "stable_charges": [0, -1, -2], "further_charges_may_be_stable": true, "transition_levels": [{"charges": "0/-1", "above_valence_band_eV": null, "below_conduction_band_eV": null}, {"charges": "-1/-2", "above_valence_band_eV": null, "below_conduction_band_eV": null}]}, "structure": {"cell": {"a": 11.739, "b": 5.235, "c": 5.241, "beta": 116.47}, "sites": [["Be", "4c", 0.1283, 0, 0.87], ["Ge", "4c", 0.1265, 0.513, 0.3815], ["As", "2a", 0, 0.2265, 0], ["P", "2b", 0, 0.7838, 0.5], ["P", "4c", 0.2499, 0.2571, 0.7739]], "relaxed_in": "r²SCAN", "starting_structure": "a calculated one from the Open Quantum Materials Database"}, "ground_state": {"method": "r²SCAN", "program": "our DFT code", "energy_above_hull_meV_per_atom": 4, "magnetic_order": "none"}, "notes_on_the_results": {"notes": ["VASP then ran HSE06 on two of the defect's structures and on the perfect cell, with the atoms held. Those are the states that were stable in r²SCAN or might become so, and the hybrid hasn't tested any other charge. The valence-band top is the perfect cell's highest level, moved by r²SCAN's step from its k-point to the true top, and the gap of 1.5 eV is HSE06's by our DFT code.", "A carrier is widely spread in the hybrid. In so small a cell its exchange with itself and the size correction then make its level too deep, so that isn't settled. In our tests such acceptors came out 0.15 to 0.35 eV deeper than measured.", "As the Fermi level rises through the gap, the defect's charge goes from 0 to −1, then −2. (0/−1) isn't settled: at a charge of 0, a further hole may well be held like the one before it, but this method can't show by how much. (−1/−2) isn't settled, and came out 0.61 eV above the valence-band top and 0.87 eV below the conduction-band bottom. It isn't known whether the defect can turn positive.", "Counting from the valence-band top, the study from r²SCAN's energies, in the same gap, has (0/−1) shallow, about 0.036 eV from the valence-band top by a hydrogen-like model; (−1/−2) shallow, about 0.14 eV from the valence-band top by a hydrogen-like model.", "At a charge of −2, it has 3 P at 2.19 Å and 1 As at 2.26 Å, where Ge had 3 P at 2.33 Å and 1 As at 2.41 Å. At a charge of −1, with one unpaired electron and 40% of the atoms' spin on five As and two P, it has 3 P at 2.16 to 2.19 Å and 1 As at 2.23 Å, where Ge had 3 P at 2.33 Å and 1 As at 2.41 Å.", "At a charge of −1 a carrier has a wide orbital, which in so small a cell gains up to 0.15 eV too much by exchange with itself, so it may be bound that much less.", "The remaining notes are on the crystal's structure and ground state.", "At its size, the gap in r²SCAN is typically 20 to 40% too narrow, by our tests, and can be under half the real one."]}, "run_times": {"this_property": ["Our DFT code, r²SCAN single point, 2 runs (8 atoms): 6 s (72 k-points) and 11 s (245 k-points) on 4 vCPUs (AMD EPYC).", "Our DFT code, HSE06 single point with band energies (8 atoms, 5×5×5 k-mesh, bands at 3 k-points): 60 s on 16 vCPUs (AMD EPYC).", "Our DFT code, r²SCAN single point with band energies (8 atoms, 128 k-points, bands at 4 k-points): 6 s on 4 vCPUs (AMD EPYC 9R45).", "Our DFT code, r²SCAN DFPT Γ-point phonons, permittivity and Born charges with their ground state (8 atoms, 147 k-points, 9×9×9 k-mesh for the density and further k-points of its own for the field's response): 51 s on 16 vCPUs (AMD EPYC).", "pydefect, finite-size charge corrections, 8 runs: 2 to 3 s each on 4 vCPUs, summing to 19 s.", "Its runs, timed or not, include those on the perfect crystal, and the semilocal search for the defect's structures."]}}